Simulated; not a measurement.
{"formula": "Sc2SeS", "space_group": "P6_3/mmc", "property": "electric field gradients and quadrupole couplings", "method": {"name": "r²SCAN", "program": "dft", "known_error": "In our tests on 74 crystals, 83 quadrupole couplings of various elements lay typically 10% from the measured ones, and within 25% four times in five, though small ones can be far off."}, "notes": ["The gradients are for atoms at rest. Vzz is the tensor's principal value of largest size. A coupling is the size of eQVzz/h, for the isotope's tabulated quadrupole moment Q (Stone, IAEA, INDC(NDS)-0833, 2021)."], "caution": "Some of these results are doubtful; see the notes after them.", "values": {"sites": {"Sc": {"Vzz_1e21_V_per_m2": -0.61, "asymmetry": 0.0, "Vzz_axis": "along c", "isotope": "45Sc", "quadrupole_coupling_size_MHz": 3.26, "highest_NQR_line_MHz": 0.699}, "Se": {"Vzz_1e21_V_per_m2": 3.82, "asymmetry": 0.0}, "S": {"Vzz_1e21_V_per_m2": -0.15, "asymmetry": 0.0, "isotope": "33S", "quadrupole_coupling_size_MHz": 0.256, "highest_NQR_line_MHz": 0.128}}}, "structure": {"cell": {"a": 3.722, "c": 12.607}, "sites": [["Sc", "4f", "1/3", "2/3", 0.6101], ["Se", "2c", "1/3", "2/3", 0.25], ["S", "2a", 0, 0, 0]], "relaxed_in": "r²SCAN", "starting_structure": "a guess, made by putting other elements into another crystal's structure, and relaxing or resizing it with learned potentials"}, "ground_state": {"method": "r²SCAN", "program": "dft", "energy_above_hull_meV_per_atom": 0, "magnetic_order": "none"}, "notes_on_the_results": {"notes": ["At Se and S, a coarser mesh of k-points may change the gradient by up to a quarter, or by 0.04 × 10²¹ V/m² where it is small.", "The remaining notes are on the crystal's structure and ground state.", "Learned potentials relaxed some other structures of this formula and put them higher, and DFT didn't calculate them, so one may still be lower."]}, "run_times": {"this_property": ["r²SCAN single point with electric field gradients (8 atoms, 3,388 k-points): 8 s on 16 vCPUs (AMD EPYC).", "r²SCAN single point with electric field gradients (8 atoms, 1,445 k-points): 14 s on 4 vCPUs (AMD EPYC).", "Together these used 3.1 vCPU-minutes."]}}